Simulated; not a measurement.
{"material": "Fm-3m LaH₂(111) on P6/mmm ScB₂(10-11)", "family": "joints between two conductors", "design": {"substrate": "ScB2", "film": "LaH2", "fit": 1}, "method": "One abrupt interface between two stoichiometric slabs in vacuum, at 0 K, with the film strained to the substrate. Indices are on the axes of each space group's standard setting. Each crystal was relaxed beforehand in r²SCAN+rVV10 in VASP. The learned potential PET-MAD ranked its faces and endings, and with D3 chose the arrangement, and but for magnetic metals and some other magnets set the film's thinning and inner displacements and each slab's far face, which DFT holds as they are. r²SCAN+rVV10 in our DFT code (PAW, 480 eV, dipole correction) relaxed up to 6 Å on each side of the interface, and the same atoms of each slab alone, for up to three pairs of endings. The values are those of the pair with the highest work of separation less the cost of its two cuts, which is the potential's less what the bare slabs gain in DFT.", "check_against_measurements": {"summary": "The works were compared with published values for 30 pairs. The 6 pairs of solid elements, whose values rest on estimated surface energies, were 0.27 J/m² off (root mean square), but the 24 of a metal on a carbide, nitride or boride, mostly measured as liquid drops and then raised by 28% (the median by which the solid metals' calculated surface energies exceed their liquids' measured surface tensions), were 1.3 J/m² too high on average, and their differences hardly beat predicting none (1.15 against 1.26 J/m²). The work functions of 41 faces, nearly all of elements, were 0.31 eV off, and 0.11 eV too low on average. Works between other compounds, and the distance, are unchecked. About a fifth of the library was added after this comparison: most of its magnets, ordered alloys and semimetals, every crystal of over 24 atoms, and those with Pr, Nd or a noble gas.", "properties": {"work of separation": {"bar": "missed, with an error in a change of 1.18 J/m², against a bar of 0.45 and 1.44 for predicting no change", "least_change_taken_as_resolved": "1.45 J/m²"}, "contact potential": {"bar": "missed, with an error in a change of 0.41 eV, against a bar of 0.30 and 0.82 for predicting no change", "least_change_taken_as_resolved": "0.45 eV"}}}, "warnings": ["Nothing tests how far the two crystals would react in time, or whether this interface could be grown. Other faces, endings or oxygen contents can give very different values."], "caution": "Some of these results are doubtful; see the notes after them.", "substrate": {"formula": "ScB2", "space_group": "P6/mmm", "lattice_lengths_A": [3.143, 3.143, 3.53], "face": "(10-11)", "cells_in_the_ending": 1, "outer_planes_before_relaxing": "B, Sc at 0.4 Å, B at 0.7 Å, B at 2.2 Å", "on_the_relaxed_bare_face": "each element's outermost atom lies at a depth of 0.0 Å for B and 0.1 Å for Sc", "bare_work_function_eV": 3.84}, "film": {"formula": "LaH2", "space_group": "Fm-3m", "lattice_lengths_A": [5.651, 5.651, 5.651], "face": "(111)", "cells_in_the_ending": 1, "outer_planes_before_relaxing": "H, La at 0.8 Å, H at 1.6 Å", "on_the_relaxed_bare_face": "each element's outermost atom lies at a depth of 0.0 Å for H and 0.9 Å for La", "note": "The lattice lengths are the unstrained crystal's, and the bare levels the strained film's.", "bare_work_function_eV": 2.57}, "fit": "9 cells of LaH₂(111) on 9 of ScB₂(10-11), with [1-32] along [14-5-6], in 126.1 Å² and 270 atoms; the film is strained by +3.6% and −2.2% in the plane and −0.1% along its normal", "values": {"work_of_separation_J_per_m2": 1.71, "shortest_distance_across_A": 2.04, "contact_potential_eV": -1.26}, "standard_errors": {}, "definitions": {"work_of_separation_J_per_m2": "The energy to part the interface into two relaxed slabs, with the film still strained.", "shortest_distance_across_A": "The shortest distance between an atom of the substrate and one of the film.", "contact_potential_eV": "The film's work function less the substrate's, on the bare faces that join."}, "search": ["the learned potential PET-MAD, with D3's dispersion, relaxed 32 placings, and has a work of separation of 1.93 J/m² for this one", "ScB₂ ends, before relaxing and in one cell of its face, in B, Sc at 0.4 Å, B at 0.7 Å, B at 2.2 Å", "LaH₂ ends, before relaxing and in one cell of its face, in H, La at 0.8 Å, H at 1.6 Å"], "other_endings": [], "bonding": "shortest distance across 2.04 Å (H–Sc, the film's atom first); contacts within 1.17 times their covalent radii and 0.7 Å of both atoms' shortest: H–Sc 4.0 per nm² at 2.04–2.18 Å, La–B 15.1 per nm² at 2.64–3.33 Å, La–Sc 3.2 per nm² at 3.02–3.46 Å", "structure": {"cell_A": [[-6.287, 8.915, 0.0], [-11.002, -4.457, 0.0], [0.0, 0.0, 38.4]], "symbols": "B Sc B B Sc B B Sc B B Sc B B Sc B B Sc B B Sc B B Sc B B Sc B B Sc B B Sc B B Sc B B Sc B B Sc B B Sc B B Sc B B Sc B B Sc B B Sc B B Sc B B Sc B B Sc B B Sc B B Sc B B Sc B B Sc B B Sc B B Sc B B Sc B B Sc B B Sc B B Sc B B Sc B B Sc B B Sc B B Sc B B Sc B B Sc B B Sc B B Sc B B Sc B B Sc B B Sc B B Sc B B Sc B B Sc B B Sc B B Sc B B Sc B B Sc B B Sc B B Sc B B Sc B B Sc B H La H H La H H La H H La H H La H H La H H La H H La H H La H H La H H La H H La H H La H H La H H La H H La H H La H H La H H La H H La H H La H H La H H La H H La H H La H H La H H La H H La H H La H H La H H La H H La H H La H H La H H La H H La H", "substrate_atoms": 162, "positions_from_the_learned_potential_A": [[-12.57, 2.53, 7.14], [-11.0, 0.63, 7.23], [-11.0, 3.1, 7.6], [-11.0, 4.27, 9.07], [-12.57, 2.3, 9.49], [-11.0, 0.34, 9.78], [-11.0, 1.43, 11.24], [-11.0, 3.94, 11.59], [-12.57, 1.98, 11.94], [-12.57, 3.08, 13.38], [-11.01, 1.13, 13.74], [-11.01, 3.63, 14.08], [-12.58, 0.27, 15.54], [-12.59, 2.76, 15.9], [-11.02, 0.8, 16.25], [-11.03, 1.9, 17.76], [-12.62, -0.07, 18.08], [-12.6, 2.49, 18.39], [-7.86, -1.92, 7.14], [-12.57, 5.09, 7.23], [-6.28, -1.36, 7.6], [-6.29, -0.19, 9.07], [-7.86, -2.16, 9.49], [-12.57, 4.8, 9.78], [-12.57, 5.89, 11.24], [-6.29, -0.52, 11.59], [-7.86, -2.48, 11.94], [-7.86, -1.37, 13.38], [-12.57, 5.58, 13.73], [-6.28, -0.82, 14.08], [-14.15, 4.73, 15.51], [-7.85, -1.67, 15.81], [-12.58, 5.26, 16.22], [-6.28, -2.51, 17.72], [-14.15, 4.52, 18.01], [-7.84, -1.88, 18.14], [-9.43, 2.53, 7.14], [-7.86, 0.63, 7.23], [-7.85, 3.1, 7.6], [-7.86, 4.27, 9.07], [-9.43, 2.3, 9.49], [-7.86, 0.34, 9.78], [-7.86, 1.43, 11.24], [-7.86, 3.94, 11.59], [-9.43, 1.98, 11.94], [-9.43, 3.08, 13.38], [-7.86, 1.13, 13.74], [-7.86, 3.63, 14.09], [-9.44, 0.28, 15.53], [-9.44, 2.76, 15.88], [-7.86, 0.82, 16.24], [-7.86, 1.94, 17.74], [-9.41, 0.01, 18.03], [-9.47, 2.48, 18.3], [-11.0, 6.99, 7.14], [-9.43, 5.09, 7.23], [-9.43, 7.56, 7.6], [-3.14, -0.19, 9.07], [-11.0, 6.76, 9.49], [-9.43, 4.8, 9.78], [-9.43, 5.89, 11.24], [-3.14, -0.52, 11.59], [-11.0, 6.43, 11.94], [-4.71, -1.37, 13.38], [-9.43, 5.58, 13.73], [-3.15, -0.82, 14.09], [-11.01, 4.72, 15.51], [-4.71, -1.69, 15.87], [-9.43, 5.25, 16.22], [-9.44, 6.38, 17.71], [-11.02, 4.41, 17.9], [-11.0, 6.95, 18.35], [-6.28, 2.53, 7.14], [-4.71, 0.63, 7.23], [-4.71, 3.1, 7.6], [-4.71, 4.27, 9.07], [-6.29, 2.3, 9.49], [-4.72, 0.34, 9.78], [-4.71, 1.43, 11.24], [-4.72, 3.94, 11.59], [-6.29, 1.98, 11.94], [-6.29, 3.08, 13.38], [-4.71, 1.13, 13.74], [-4.71, 3.63, 14.09], [-6.28, 0.27, 15.54], [-6.29, 2.76, 15.88], [-4.7, 0.79, 16.25], [-4.69, 1.9, 17.8], [-6.29, -0.02, 18.01], [-6.27, 2.49, 18.33], [-7.86, 6.99, 7.14], [-6.29, 5.09, 7.23], [-6.28, 7.56, 7.6], [-6.29, 8.73, 9.07], [-7.86, 6.76, 9.49], [-6.29, 4.8, 9.78], [-6.29, 5.89, 11.24], [-6.29, 8.4, 11.59], [-7.86, 6.43, 11.94], [-7.86, 7.54, 13.38], [-6.29, 5.58, 13.73], [-6.28, 8.09, 14.08], [-7.86, 4.72, 15.51], [-7.86, 7.22, 15.82], [-6.3, 5.25, 16.21], [-6.32, 6.36, 17.69], [-7.91, 4.44, 18.04], [-7.85, 6.95, 18.13], [-3.14, 2.53, 7.14], [-1.57, 0.63, 7.23], [-12.57, -1.36, 7.6], [-12.57, -0.19, 9.07], [-3.14, 2.3, 9.49], [-1.57, 0.34, 9.78], [-1.57, 1.43, 11.24], [-12.57, -0.52, 11.59], [-3.14, 1.98, 11.94], [-3.14, 3.08, 13.38], [-1.57, 1.13, 13.74], [-12.58, -0.82, 14.09], [-3.14, 0.27, 15.54], [-3.14, 2.76, 15.9], [-1.56, 0.8, 16.24], [-1.55, 1.91, 17.75], [-3.07, -0.06, 18.07], [-3.13, 2.45, 18.37], [-15.71, 2.53, 7.14], [-14.14, 0.63, 7.23], [-14.14, 3.1, 7.6], [-14.14, 4.27, 9.07], [-15.72, 2.3, 9.49], [-14.15, 0.34, 9.78], [-14.14, 1.43, 11.24], [-14.15, 3.94, 11.59], [-4.71, 6.43, 11.94], [-15.72, 3.08, 13.38], [-14.15, 1.13, 13.74], [-14.15, 3.63, 14.09], [-4.72, 4.72, 15.52], [-15.72, 2.77, 15.88], [-14.15, 0.81, 16.26], [-14.18, 1.94, 17.81], [-4.76, 4.46, 17.94], [-15.79, 2.42, 18.35], [-11.0, -1.92, 7.14], [-15.72, 5.09, 7.23], [-9.43, -1.36, 7.6], [-9.43, -0.19, 9.07], [-11.0, -2.16, 9.49], [-15.72, 4.8, 9.78], [-9.43, -3.03, 11.24], [-9.43, -0.52, 11.59], [-11.0, -2.48, 11.94], [-11.0, -1.37, 13.38], [-9.43, -3.33, 13.73], [-9.44, -0.82, 14.09], [-11.0, -4.19, 15.52], [-11.01, -1.68, 15.85], [-9.42, -3.65, 16.23], [-9.41, -2.45, 17.64], [-17.23, 4.42, 18.0], [-10.95, -1.96, 18.25], [-6.59, 0.5, 31.26], [-7.6, 2.62, 30.38], [-5.29, 2.26, 29.67], [-7.6, 2.61, 28.03], [-5.29, 2.25, 27.2], [-6.66, 0.39, 26.39], [-5.29, 2.26, 24.75], [-6.67, 0.43, 23.91], [-7.71, 2.54, 23.21], [-6.92, 0.16, 21.35], [-7.75, 2.34, 20.65], [-5.54, 1.99, 21.92], [-2.93, 1.99, 31.26], [-3.93, 4.11, 30.38], [-12.63, -0.71, 29.67], [-3.94, 4.1, 28.03], [-12.63, -0.72, 27.2], [-2.99, 1.88, 26.39], [-12.62, -0.72, 24.75], [-2.97, 1.86, 24.02], [-3.96, 3.96, 23.25], [-3.16, 1.81, 21.63], [-4.12, 3.8, 20.85], [-12.75, -0.5, 20.14], [-9.56, 6.94, 31.26], [-4.28, 0.15, 30.38], [-1.97, -0.22, 29.67], [-4.29, 0.14, 28.03], [-1.97, -0.23, 27.2], [-9.62, 6.83, 26.39], [-1.97, -0.22, 24.75], [-9.6, 6.84, 24.0], [-4.35, 0.01, 23.3], [-9.54, 6.82, 21.56], [-4.54, -0.03, 20.93], [-2.32, -0.19, 20.1], [-10.26, -0.98, 31.26], [-11.26, 1.14, 30.38], [-8.96, 0.77, 29.67], [-11.27, 1.13, 28.03], [-8.96, 0.76, 27.2], [-10.32, -1.09, 26.39], [-8.96, 0.77, 24.75], [-10.33, -1.1, 23.97], [-11.3, 0.99, 23.19], [-10.43, -1.13, 21.56], [-11.22, 1.21, 20.67], [-9.07, 0.34, 20.1], [-16.9, 3.97, 31.26], [-11.61, -2.83, 30.38], [-9.31, -3.19, 29.67], [-11.62, -2.83, 28.03], [-9.31, -3.2, 27.2], [-5.96, 8.32, 26.39], [-9.31, -3.19, 24.75], [-5.96, 8.34, 23.93], [-11.72, -2.93, 23.16], [-16.94, 4.01, 21.43], [-12.06, -2.72, 20.61], [-15.09, 5.0, 19.76], [-6.24, 4.47, 31.26], [-7.25, 6.58, 30.38], [-4.94, 6.22, 29.67], [-7.25, 6.58, 28.03], [-4.94, 6.21, 27.2], [-6.31, 4.36, 26.39], [-4.94, 6.22, 24.75], [-6.29, 4.41, 23.9], [-7.34, 6.51, 23.16], [-6.48, 4.27, 21.48], [-7.18, 6.53, 20.61], [-5.02, 5.97, 21.94], [-13.23, 5.46, 31.26], [-7.95, -1.34, 30.38], [-5.64, -1.7, 29.67], [-7.95, -1.35, 28.03], [-5.64, -1.71, 27.2], [-13.29, 5.35, 26.39], [-5.64, -1.71, 24.75], [-13.26, 5.38, 23.9], [-8.05, -1.45, 23.21], [-13.36, 5.1, 21.45], [-8.22, -1.84, 20.67], [-5.79, -1.96, 21.92], [-13.58, 1.49, 31.26], [-14.58, 3.61, 30.38], [-12.28, 3.25, 29.67], [-14.59, 3.6, 28.03], [-12.28, 3.24, 27.2], [-13.64, 1.38, 26.39], [-12.28, 3.25, 24.75], [-13.6, 1.38, 23.97], [-14.64, 3.51, 23.22], [-13.58, 1.04, 21.61], [-14.52, 3.07, 20.77], [-12.24, 3.08, 21.96], [-9.91, 2.98, 31.26], [-10.91, 5.1, 30.38], [-8.61, 4.73, 29.67], [-10.92, 5.09, 28.03], [-8.61, 4.73, 27.2], [-9.97, 2.87, 26.39], [-8.61, 4.73, 24.75], [-9.98, 2.88, 23.97], [-10.93, 5.0, 23.2], [-9.87, 3.0, 21.57], [-10.95, 5.05, 20.81], [-8.49, 4.63, 20.08]], "relaxed_positions_A": [[-12.57, 2.53, 7.14], [-11.0, 0.63, 7.23], [-11.0, 3.1, 7.6], [-11.0, 4.27, 9.07], [-12.57, 2.3, 9.49], [-11.0, 0.34, 9.78], [-11.0, 1.43, 11.24], [-11.0, 3.94, 11.59], [-12.57, 1.98, 11.94], [-12.57, 3.08, 13.38], [-11.01, 1.13, 13.75], [-11.0, 3.63, 14.09], [-12.58, 0.28, 15.55], [-12.59, 2.78, 15.91], [-11.02, 0.82, 16.27], [-11.03, 1.92, 17.74], [-12.61, -0.05, 18.09], [-12.59, 2.5, 18.39], [-7.86, -1.92, 7.14], [-12.57, 5.09, 7.23], [-6.28, -1.36, 7.6], [-6.29, -0.19, 9.07], [-7.86, -2.16, 9.49], [-12.57, 4.8, 9.78], [-12.57, 5.89, 11.24], [-6.29, -0.52, 11.59], [-7.86, -2.48, 11.94], [-7.86, -1.37, 13.38], [-12.57, 5.59, 13.74], [-6.28, -0.82, 14.09], [-14.14, 4.73, 15.53], [-7.85, -1.66, 15.81], [-12.58, 5.27, 16.24], [-6.28, -2.48, 17.7], [-14.14, 4.54, 18.01], [-7.84, -1.85, 18.12], [-9.43, 2.53, 7.14], [-7.86, 0.63, 7.23], [-7.85, 3.1, 7.6], [-7.86, 4.27, 9.07], [-9.43, 2.3, 9.49], [-7.86, 0.34, 9.78], [-7.86, 1.43, 11.24], [-7.86, 3.94, 11.59], [-9.43, 1.98, 11.94], [-9.43, 3.08, 13.38], [-7.86, 1.14, 13.75], [-7.86, 3.63, 14.1], [-9.44, 0.3, 15.53], [-9.44, 2.78, 15.9], [-7.86, 0.83, 16.26], [-7.86, 1.98, 17.73], [-9.4, 0.01, 18.07], [-9.47, 2.5, 18.32], [-11.0, 6.99, 7.14], [-9.43, 5.09, 7.23], [-9.43, 7.56, 7.6], [-3.14, -0.19, 9.07], [-11.0, 6.76, 9.49], [-9.43, 4.8, 9.78], [-9.43, 5.89, 11.24], [-3.14, -0.52, 11.59], [-11.0, 6.43, 11.94], [-4.71, -1.37, 13.38], [-9.43, 5.59, 13.75], [-3.14, -0.82, 14.1], [-11.01, 4.72, 15.52], [-4.71, -1.67, 15.88], [-9.43, 5.27, 16.25], [-9.44, 6.42, 17.71], [-11.03, 4.43, 17.92], [-11.0, 7.0, 18.33], [-6.28, 2.53, 7.14], [-4.71, 0.63, 7.23], [-4.71, 3.1, 7.6], [-4.71, 4.27, 9.07], [-6.29, 2.3, 9.49], [-4.72, 0.34, 9.78], [-4.71, 1.43, 11.24], [-4.72, 3.94, 11.59], [-6.29, 1.98, 11.94], [-6.29, 3.08, 13.38], [-4.71, 1.14, 13.76], [-4.71, 3.63, 14.1], [-6.28, 0.28, 15.54], [-6.29, 2.78, 15.89], [-4.7, 0.82, 16.26], [-4.7, 1.91, 17.76], [-6.29, -0.01, 18.01], [-6.27, 2.49, 18.33], [-7.86, 6.99, 7.14], [-6.29, 5.09, 7.23], [-6.28, 7.56, 7.6], [-6.29, 8.73, 9.07], [-7.86, 6.76, 9.49], [-6.29, 4.8, 9.78], [-6.29, 5.89, 11.24], [-6.29, 8.4, 11.59], [-7.86, 6.43, 11.94], [-7.86, 7.54, 13.38], [-6.29, 5.59, 13.75], [-6.28, 8.09, 14.09], [-7.87, 4.72, 15.53], [-7.86, 7.24, 15.82], [-6.31, 5.26, 16.23], [-6.31, 6.4, 17.67], [-7.91, 4.46, 18.05], [-7.84, 6.97, 18.13], [-3.14, 2.53, 7.14], [-1.57, 0.63, 7.23], [-12.57, -1.36, 7.6], [-12.57, -0.19, 9.07], [-3.14, 2.3, 9.49], [-1.57, 0.34, 9.78], [-1.57, 1.43, 11.24], [-12.57, -0.52, 11.59], [-3.14, 1.98, 11.94], [-3.14, 3.08, 13.38], [-1.57, 1.14, 13.75], [-12.58, -0.82, 14.1], [-3.14, 0.28, 15.55], [-3.14, 2.77, 15.9], [-1.56, 0.82, 16.26], [-1.54, 1.94, 17.73], [-3.06, -0.04, 18.1], [-3.13, 2.46, 18.35], [-15.71, 2.53, 7.14], [-14.14, 0.63, 7.23], [-14.14, 3.1, 7.6], [-14.14, 4.27, 9.07], [-15.72, 2.3, 9.49], [-14.15, 0.34, 9.78], [-14.14, 1.43, 11.24], [-14.15, 3.94, 11.59], [-4.71, 6.43, 11.94], [-15.72, 3.08, 13.38], [-14.14, 1.13, 13.76], [-14.15, 3.63, 14.1], [-4.71, 4.72, 15.54], [-15.72, 2.78, 15.9], [-14.15, 0.82, 16.28], [-14.17, 1.94, 17.82], [-4.78, 4.46, 17.94], [-15.79, 2.42, 18.39], [-11.0, -1.92, 7.14], [-15.72, 5.09, 7.23], [-9.43, -1.36, 7.6], [-9.43, -0.19, 9.07], [-11.0, -2.16, 9.49], [-15.72, 4.8, 9.78], [-9.43, -3.03, 11.24], [-9.43, -0.52, 11.59], [-11.0, -2.48, 11.94], [-11.0, -1.37, 13.38], [-9.43, -3.32, 13.75], [-9.43, -0.81, 14.09], [-11.0, -4.18, 15.53], [-11.01, -1.66, 15.86], [-9.42, -3.63, 16.25], [-9.41, -2.42, 17.63], [-17.23, 4.44, 18.01], [-10.96, -1.92, 18.24], [-6.58, 0.55, 31.3], [-7.58, 2.67, 30.43], [-5.27, 2.3, 29.72], [-7.59, 2.66, 28.08], [-5.28, 2.3, 27.24], [-6.64, 0.44, 26.43], [-5.27, 2.3, 24.79], [-6.69, 0.47, 24.0], [-7.7, 2.55, 23.22], [-6.91, 0.22, 21.44], [-7.77, 2.39, 20.7], [-5.46, 2.09, 21.96], [-2.91, 2.04, 31.3], [-3.91, 4.15, 30.43], [-12.61, -0.67, 29.72], [-3.92, 4.15, 28.08], [-12.61, -0.68, 27.24], [-2.97, 1.93, 26.43], [-12.61, -0.67, 24.79], [-2.95, 1.91, 24.07], [-3.95, 3.99, 23.26], [-3.11, 1.89, 21.65], [-4.1, 3.88, 20.86], [-12.76, -0.49, 20.18], [-9.54, 6.99, 31.3], [-4.26, 0.19, 30.43], [-1.96, -0.17, 29.72], [-4.27, 0.18, 28.08], [-1.96, -0.18, 27.24], [-9.61, 6.88, 26.43], [-1.95, -0.17, 24.79], [-9.57, 6.88, 24.05], [-4.34, 0.04, 23.34], [-9.56, 6.87, 21.6], [-4.53, 0.05, 20.99], [-2.35, -0.16, 20.12], [-10.24, -0.94, 31.3], [-11.25, 1.18, 30.43], [-8.94, 0.82, 29.72], [-11.25, 1.17, 28.08], [-8.94, 0.81, 27.24], [-10.3, -1.05, 26.43], [-8.94, 0.82, 24.79], [-10.31, -1.05, 24.02], [-11.29, 1.02, 23.22], [-10.39, -1.1, 21.59], [-11.22, 1.19, 20.76], [-9.06, 0.37, 20.12], [-16.88, 4.02, 31.3], [-11.59, -2.78, 30.43], [-9.29, -3.14, 29.72], [-11.6, -2.79, 28.08], [-9.29, -3.15, 27.24], [-5.94, 8.36, 26.43], [-9.29, -3.15, 24.79], [-5.93, 8.39, 23.96], [-11.69, -2.89, 23.18], [-16.91, 4.1, 21.41], [-12.01, -2.7, 20.68], [-15.11, 5.04, 19.74], [-6.23, 4.51, 31.3], [-7.23, 6.63, 30.43], [-4.93, 6.27, 29.72], [-7.24, 6.62, 28.08], [-4.93, 6.26, 27.24], [-6.29, 4.4, 26.43], [-4.92, 6.26, 24.79], [-6.3, 4.43, 23.97], [-7.33, 6.54, 23.2], [-6.46, 4.31, 21.52], [-7.2, 6.57, 20.67], [-5.01, 6.04, 21.95], [-13.21, 5.5, 31.3], [-7.93, -1.29, 30.43], [-5.62, -1.66, 29.72], [-7.93, -1.3, 28.08], [-5.62, -1.67, 27.24], [-13.27, 5.39, 26.43], [-5.62, -1.66, 24.79], [-13.26, 5.4, 23.98], [-8.04, -1.44, 23.24], [-13.35, 5.11, 21.51], [-8.18, -1.8, 20.73], [-5.77, -1.92, 21.91], [-13.56, 1.54, 31.3], [-14.56, 3.66, 30.43], [-12.26, 3.29, 29.72], [-14.57, 3.65, 28.08], [-12.26, 3.29, 27.24], [-13.62, 1.43, 26.43], [-12.26, 3.29, 24.79], [-13.59, 1.41, 24.02], [-14.63, 3.53, 23.22], [-13.56, 1.09, 21.64], [-14.52, 3.12, 20.78], [-12.21, 3.12, 22.04], [-9.89, 3.03, 31.3], [-10.9, 5.14, 30.43], [-8.59, 4.78, 29.72], [-10.9, 5.14, 28.08], [-8.59, 4.77, 27.24], [-9.96, 2.92, 26.43], [-8.59, 4.78, 24.79], [-9.96, 2.91, 24.04], [-10.9, 5.04, 23.23], [-9.86, 3.02, 21.62], [-10.94, 5.05, 20.88], [-8.51, 4.67, 20.13]], "largest_force_eV_per_A": 0.049}, "notes_on_the_results": {"warnings": ["The joined cell has rearranged, moving an atom of H in LaH₂ by 2.1 Å, and another search could end elsewhere."]}, "run_times": ["structure search with the learned potential PET-MAD and D3 (270 atoms): 468 s on 16 vCPUs (AMD EPYC).", "r²SCAN+rVV10 relaxation of a slab in our DFT code, 3 runs (108 to 270 atoms): 98 to 767 s each on 16 vCPUs (Intel Xeon).", "r²SCAN+rVV10 single point of a slab in our DFT code (270 atoms): 289 s on 60 vCPUs (Intel Xeon).", "r²SCAN+rVV10 single point of a slab in our DFT code, 2 runs (108 to 162 atoms): 228 to 399 s each on 16 vCPUs (Intel Xeon)."]}